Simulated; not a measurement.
{"formula": "Ca2Pt3In", "space_group": "R-3m", "property": "Bader charges", "method": {"name": "r²SCAN, with Bader's analysis of the density", "program": "our DFT code", "known_error": "In our tests on over 100 crystals, our DFT code's and VASP's mean charges of an element differed by 0.01 e in the median, and by about 0.3 e at most, in perchlorates, where our DFT code's match a calculation with all the electrons."}, "notes": ["A Bader charge is not an oxidation state: in a salt it's usually smaller, and in an alloy it also counts how the atoms share the space.", "Our own script averages the atoms' charges, and gives any maximum of the density on a bond between two like atoms of a non-metal or metalloid to those atoms.", "Electrons between the atoms, as in an electride, count as an atom's unless the density has a maximum there.", "The values leave out spin–orbit coupling."], "values": {"mean_charges_e": {"Ca": 1.39, "Pt": -1.06, "In": 0.4}, "mean_basin_volumes_Å3": {"Ca": 13.4, "Pt": 24.7, "In": 18.5}}, "structure": {"cell": {"a": 5.645, "c": 12.995}, "sites": [["Ca", "6c", 0, 0, 0.3768], ["Pt", "9d", 0.5, 0, 0.5], ["In", "3a", 0, 0, 0]], "relaxed_in": "r²SCAN", "starting_structure": "a calculated one from the Alexandria database"}, "ground_state": {"method": "r²SCAN", "program": "our DFT code", "energy_above_hull_meV_per_atom": 33, "magnetic_order": "none"}, "run_times": {"this_property": ["Our DFT code, r²SCAN single point with Bader charges (6 atoms, 9×9×9 k-mesh): 12 s on 4 vCPUs (AMD EPYC)."]}}